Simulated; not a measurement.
{"formula": "CaIn2SnCl6", "space_group": "R3", "property": "refractive index and optical absorption", "method": {"name": "r²SCAN+rVV10 by independent particles, moved to HSE06's gap, without excitons, local fields, phonons or spin–orbit coupling", "program": "dft", "known_error": "In our tests on 54 crystals with direct gaps over 1.2 eV, it missed the refractive index measured below the gap by 3% on average, while Abbe numbers were about a quarter too high, and absorption near the edge was often only half the measured."}, "notes": ["The onsets share the error of HSE06's gap. In our tests on 31 oxides and halides of Zn, Cd, Ga, In, Ge, Sn or Sb, HSE06's gap was nearly always narrower than the measured one, by 0.55 eV on average.", "Coordinates of k are in the reciprocal axes of the conventional cell.", "The remaining notes are on the crystal's structure and ground state.", "The gap of a halide in r²SCAN+rVV10 is typically 25 to 35% too narrow, by our tests."], "structure": {"cell": {"a": 7.736, "c": 17.038}, "sites": [["Ca", "3a", 0, 0, 0], ["In", "3a", 0, 0, 0.2366], ["In", "3a", 0, 0, 0.7373], ["Sn", "3a", 0, 0, 0.4959], ["Cl", "9b", 0.0222, 0.5907, 0.2631], ["Cl", "9b", 0.0521, 0.4234, 0.7716]], "relaxed_in": "r²SCAN+rVV10", "starting_structure": "a calculated one from the Alexandria database"}, "values": {"refractive_index_at_long_wavelengths": 2.03, "electronic_permittivity": 4.11, "refractive_index_at_589_nm": 2.11, "refractive_index_at_589_nm_by_polarisation": {"across c": 2.12, "along c": 2.11}, "birefringence_at_long_wavelengths": 0.013, "birefringence_at_589_nm": 0.002, "abbe_number": 16, "onset_of_direct_absorption_at_1_per_μm_eV": 3.75, "onset_above_band_gap_eV": 0.08, "onset_of_direct_absorption_at_10_per_μm_eV": 4.15, "direct_absorption_at_589_nm_per_μm": 0, "efficiency_of_an_ideal_solar_cell_0.5_μm_thick_by_direct_absorption_percent": 0.4}, "ground_state": {"method": "r²SCAN+rVV10", "program": "dft", "energy_above_hull_meV_per_atom": 73, "magnetic_order": "none"}, "notes_on_the_results": {"notes": ["Every transition is moved up by 0.53 eV, which makes the least direct gap 3.68 eV, as in HSE06. That is also its band gap.", "The transition across r²SCAN+rVV10's least direct gap, at the zone-boundary point k = (0, 0, 1.5), is weak: its Kane energy 2|p|²/m is 0.20 eV, as a mean over polarisations (0.00 across c and 0.60 along c). The first transition at that point whose mean Kane energy is 1 eV or more lies 0.46 eV higher.", "Some polarisation reaches 1 per μm at 3.72 eV, and at 3.86 eV all of them do, a spread of 0.14 eV. By axis, it is first reached at 3.86 eV across c and 3.72 eV along c.", "Up to 11 eV, the mean ε₂, smoothed by 0.1 eV, has peaks of 7.0 at 6.0 eV, 5.6 at 6.9 eV and 2.0 at 9.5 eV."]}, "run_times": {"this_property": ["HSE06 single point with band energies (10 atoms, 3×3×3 k-mesh, bands at 3 k-points): 23 s on 16 vCPUs (Intel Xeon).", "r²SCAN+rVV10 single point with independent-particle optics (10 atoms, 4×4×4 k-mesh, 104 bands, k·p interpolation between the k-points): 76 s on 4 vCPUs (Intel Xeon).", "r²SCAN+rVV10 single point with independent-particle optics (10 atoms, 4×4×4 k-mesh, 1 k-point for the optics, 28 empty bands): 36 s on 4 vCPUs (Intel Xeon).", "Together these used 14 vCPU-minutes."]}}